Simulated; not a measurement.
{"formula": "K2TiSi3O9", "space_group": "P6_3/m", "property": "lattice thermal conductivity", "of": {"temperature_K": 600}, "method": {"name": "the phonons' Boltzmann equation with three-phonon, four-phonon and isotope scattering, and wave-like tunnelling between branches, on forces from r²SCAN", "program": "The DFT code, phono3py 4.13 and FourPhonon 1.3, with our own scripts for the force constants", "known_error": "In our tests near 300 K, some in PBEsol, crystals that were too anharmonic for this method or had imaginary modes came out at 0.3 to 4 times the measured value."}, "notes": ["An element's sites are numbered in the order in which the structure lists them.", "Wavevectors q are in the reciprocal axes of the conventional cell.", "The remaining notes are on the crystal's structure and ground state.", "In a wide-gap oxide of Ti, V, Nb, Ta, Mo or W, the gap in r²SCAN is typically 0 to 15% below the measured edge of absorption, by our tests."], "caution": "Some of these results are doubtful; see the notes after them.", "values": {"conductivity_W_per_m_K": null}, "structure": {"cell": {"a": 6.772, "c": 9.965}, "sites": [["K", "4f", "1/3", "2/3", 0.0552], ["Ti", "2b", 0, 0, 0], ["Si", "6h", 0.3765, 0.126, 0.25], ["O", "6h", 0.4857, 0.4042, 0.25], ["O", "12i", 0.017, 0.7729, 0.6126]], "relaxed_in": "r²SCAN", "starting_structure": "a measured one from the Crystallography Open Database"}, "ground_state": {"method": "r²SCAN", "program": "dft", "energy_above_hull_meV_per_atom": 0, "magnetic_order": "none"}, "notes_on_the_results": {"notes": ["The conductivity isn't settled, since at 600 K the calculated widths of its phonons are on average 9.8% of their frequencies, and we trust this perturbation theory only up to 8%. Without four-phonon scattering, whose calculated rates are unsure once they are so high, the mean width would be 5.0%. The fitted force constants give no imaginary phonon.", "The solution itself came to 1.50 W/(m K), as a mean over directions. That and the figures below may be far off, and count as no values. In our tests, crystals that were too anharmonic mostly came out at 0.4 to 0.9 times their measured conductivities, but CuI at 4 times. The force constants were fitted to the forces in 48 randomly displaced supercells, with Born charges found by perturbation theory with r²SCAN.", "By direction, the solution came to 1.34 W/(m K) in the plane of a and b, and 1.82 along c.", "The heat capacity is 2.76 MJ/(m³ K). In displacements as large as classical thermal motion's, the cubic forces are 20% of the harmonic ones. The strongest bonds set that figure, which says little of a loosely held atom. Over all the modes, most of which carry little heat, the phonons' widths are on average 9.8% of their frequencies, and would be 5.0% without four-phonon scattering. Four-phonon collisions make 32% of the scattering of those that carry the heat.", "Half of the heat is carried by phonons below 135 cm⁻¹, and nine tenths below 490, in a spectrum that reaches 1162 and whose widest gap runs from 762 to 901. Half is carried by free paths of over 0.78 nm, in modes that hold 4.0% of the heat capacity. Half is carried by phonons that are faster than 2.5 km/s, and half by those that live longer than 0.38 ps. These medians follow whichever modes still carry the heat, so more scattering can raise them.", "By frequency, in steps of 100 cm⁻¹ from zero, the shares of the heat are 45, 15, 10, 12, 9, 4 and 0%, with 5% above 700. By branch, counted from the lowest at each wavevector, the first 6 carry 8, 15, 16, 3, 1 and 1%, and the other 84 together 56%.", "These are the 8 modes with the largest shares of the heat on this mesh of 245 wavevectors, each with its number of equivalent wavevectors, its frequency, speed and lifetime, and their joint share: branch 3 at q = (1/7, 0, 0), ×6, 55 cm⁻¹, 6.5 km/s, 1.6 ps, 5.9%; branch 2 at q = (1/7, 0, 0), ×6, 35 cm⁻¹, 4.0 km/s, 4.2 ps, 5.8%; branch 2 at q = (1/7, 0, 1/5), ×12, 45 cm⁻¹, 3.9 km/s, 2.2 ps, 4.8%; branch 3 at q = (0, 0, 1/5), ×2, 53 cm⁻¹, 7.4 km/s, 3.2 ps, 4.5%; branch 1 at q = (1/7, 0, 1/5), ×12, 40 cm⁻¹, 3.4 km/s, 1.4 ps, 2.5%; branch 2 at q = (1/7, 0, 2/5), ×12, 61 cm⁻¹, 3.0 km/s, 1.8 ps, 1.9%; branch 1 at q = (1/7, 0, 2/5), ×12, 59 cm⁻¹, 3.4 km/s, 1.2 ps, 1.6%; branch 3 at q = (1/7, 0, 1/5), ×12, 67 cm⁻¹, 4.9 km/s, 0.42 ps, 1.4%. The modes nearest Γ also stand for the longer waves that the mesh misses, so their shares, and those of the lowest frequencies, depend on the mesh. The four-phonon rates are sampled at random, so the lifetime and share of a mode that is scattered mostly that way can be far off.", "It would be 24% higher without four-phonon scattering, the same with one isotope of each element, and the same by relaxation times. Tunnelling between modes gives 63% of it, or 0.94 W/(m K), which is left out of the shares of the heat above. Our own correction for the longest sound waves, which phono3py's mesh samples poorly, gives 4% of the conductivity. In grains of 100 nm, whose walls scatter every phonon, it is 1.48 W/(m K), or 99% as much. That includes 0.94 W/(m K) of tunnelling, which was calculated again with the walls' scattering added to the modes' widths. Of the heat in those grains, tunnelling aside, half is carried below 147 cm⁻¹ and nine tenths below 492, and the lowest three branches carry 37%. With tunnelling, the conductivity within such a grain is 1.32 W/(m K) along a, 1.32 along b and 1.79 along c. Tunnelling isn't calculated again for the mean values without four-phonon scattering and with one isotope of each element, but is held at 0.94 W/(m K).", "By the fitted force constants, the lowest optical mode at Γ is 86 cm⁻¹, with 56% of its kinetic energy on O (51% on O2) and 35% on K; and the lowest mode of the waves that double the cell, at M, is 15 cm⁻¹, with 75% of its kinetic energy on O (40% on O2 and 34% on O1) and 15% on Ti. Under 40 cm⁻¹ the fit can be off by tens of cm⁻¹, and can hide a weak instability. A mode can be low because its atoms are heavy, so these shares needn't show which atom is held most loosely.", "At 600 K its phonons are strongly damped. Heat then also shifts their frequencies, which is left out, and can change the value by a third or more.", "Its harmonic spectrum, by frozen waves, leaves it unsettled whether any mode is imaginary. The lowest came out at 11i cm⁻¹ at M."]}, "run_times": {"this_property": ["Drawing of randomly displaced supercells: 2 s on 4 vCPUs (AMD EPYC).", "r²SCAN single point, 42 runs: from 10 s (120 atoms, 2 k-points) to 35 s (150 atoms, 6 k-points) on 16 vCPUs (AMD EPYC), summing to 12 min.", "r²SCAN single point, 10 runs: from 13 s (90 atoms, 1 k-point) to 24 s (90 atoms, 2 k-points) on 4 vCPUs (AMD EPYC), summing to 3.2 min.", "r²SCAN DFPT permittivity and Born charges with their ground state (30 atoms, 48 k-points, further k-points of its own for the field's response): 22 s on 16 vCPUs (AMD EPYC).", "phono3py and FourPhonon, phonon Boltzmann transport with three-phonon scattering and randomly sampled four-phonon processes, after a fit of force constants to given forces (30 atoms, 245 three-phonon q-points): 4.9 min on 16 vCPUs (Intel Xeon).", "Together these used 4.8 vCPU-hours."]}}